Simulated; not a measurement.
{"film": "amorphous SiO₂ of low density", "guest": "Co", "charge": "+1", "method": "Plane-wave PAW DFT in our DFT code, at Γ, in fixed periodic cells with one added atom of the guest. Many starts were proposed by a learned potential, and r²SCAN found every structure here, with a cutoff of 330 eV, coarse grids and a held total spin. Energies are single points at those structures, with a free spin and the program's search for lower electronic states, in r²SCAN, r²SCAN+rVV10 and PBEsol at 570 eV, and in HSE06 and DD-PBE0 at 510 eV. (The cutoffs are smooth, and the program's warnings quote their upper ends, 10% higher.) Another method may prefer another site, spin or path than r²SCAN's. DD-PBE0 is PBE0 with 1/ε∞ of exact exchange, here 0.51. A full shell with a wide gap was tested for a magnetic state only in r²SCAN. There is no spin–orbit coupling, and no thermal or zero-point term. A cell's highest filled and lowest empty Kohn–Sham levels are given where they lie at the guest, shifted for its images, which can put them outside the gap.", "cells": "The film is modelled by 5 periodic cells, with no surface, which were chosen from 12 for a low energy and a wide gap. Each was built from chosen groups, with no dangling bond, by Wooten, Winer and Weaire's bond switching on our own rough springs, at a chosen 1.8 g/cm³, so its chemistry is assumed, and a deposited film has more defects. The learned potential PET-MAD-S 1.6 then relaxed each, with or without a brief anneal, and kept whichever of 60 or more local disturbances lowered it, and r²SCAN+rVV10 relaxed it to zero stress. This record uses 2 of them.", "check_against_measurements": "This film and charge haven't been checked. In the method's main check, which it missed, singly charged ions' barriers in SiO₂ and As₂Se₃ were about a quarter too low. Six looser comparisons were from 56% too low to 31% too high, and four disputed or doubtful measurements were missed by factors of 2 to 9.", "known_errors": "Cells' barriers scatter by a median 21% of their mean. A missed chain leaves a barrier too high, and a missed site too low. Searched twice as hard from another seed, 11 barriers under 2.8 eV moved by a mean of 7% (37% at worst). Higher ones are usually too high: 11 moved by a mean of 12% (39% at worst), mostly downwards. The RPA, at r²SCAN's structures, differed from 113 full shells' barriers by a mean of 4%, and VASP's r²SCAN from 14 barriers by 1%. In cells four times as large, 9 barriers at charge +1 moved by a mean of 1.4%, and 3 other saddles weren't found again. Real films have rarer and deeper traps, and other defects, than a few small cells do.", "film_alone": {"atoms_in_a_cell": {"Si": 36, "O": 72}, "density_g_per_cm3": 1.97, "r²SCAN_permittivity_at_Γ_as_a_median_of_three_cells": {"static": 3.31, "optical": 1.98}, "gap_at_Γ_eV": {"r²SCAN": 6.48, "r²SCAN+rVV10": 6.36, "PBEsol": 5.73, "HSE06": 7.53, "DD-PBE0": 10.99}}, "definitions": "A cell's barrier is the highest top on the lowest chain of hops found that takes the guest from its lowest site to a site at least 10 Å away, and counts from the lowest site. The search, in r²SCAN, pulled the guest from the low sites in many directions, ran elastic bands between some of them, converged the saddles that mattered, and relaxed to both sides of each. The other methods were run only at the first site and r²SCAN's one or two highest tops, so they can miss their own highest. It's that atom's own barrier, with no field and no other defect. The charge is the whole cell's, and the barrier has no correction for its images. The film's strain energy is that of its atoms as they stand, with the guest taken away, over the untouched film. Its lasting change compares the last site with the first, each emptied and relaxed. Two of the film's atoms count as bonded up to 0.33 Å over their covalent radii's sum, unless both are Si, Ge, B or P and they share two or more N, O or C neighbours. A bond is listed as broken or made only if their distance also changes by over 0.5 Å, and a metal's contacts with metals, Si or Ge aren't listed.", "this_charge's_mean_energy_over_the_stablest_at_mid-gap_eV": {"r²SCAN": 0.0, "HSE06": 0.0}, "mean_barrier_eV": {"r²SCAN": 0.68, "r²SCAN+rVV10": 0.69, "PBEsol": 0.67, "HSE06": 0.67, "DD-PBE0": 0.69}, "methods_spread_percent_of_r²SCAN's": 3, "methods_agree_on_the_cells'_order": true, "rates": {"about": "log₁₀ of the rate a second of such a move, from each method's mean barrier, with an assumed prefactor of 10¹³ a second, no field, and the film and the charge unchanged. An error of 0.2 eV is 1.5 powers of ten at 400 °C.", "100 °C": {"r²SCAN": 3.8, "r²SCAN+rVV10": 3.7, "PBEsol": 4.0, "HSE06": 4.0, "DD-PBE0": 3.7, "r²SCAN's_slowest_and_fastest_cells": [3.7, 3.9]}, "400 °C": {"r²SCAN": 7.9, "r²SCAN+rVV10": 7.8, "PBEsol": 8.0, "HSE06": 8.0, "DD-PBE0": 7.8, "r²SCAN's_slowest_and_fastest_cells": [7.8, 8.0]}}, "by_cell": {"cell 1": {"search": "194 pulls and 16 bands met 51 sites and 9 converged saddles, in 4,493 force calls, of which the last 3,938 gained little or nothing.", "barrier_eV": {"r²SCAN": 0.67, "r²SCAN+rVV10": 0.67, "PBEsol": 0.72, "HSE06": 0.67, "DD-PBE0": 0.73}, "r²SCAN": {"lowest_site": {"film's_bonds_changed": "none", "neighbours_Å": "O 2.00, O 2.03, O 2.24, O 2.28, O 2.41", "guest's_Bader_charge_e": 0.81, "cell's_moment_μB": 2.0, "guest's_Hirshfeld_moment_μB": 1.87, "highest_filled_level": {"over_the_film's_valence_edge_eV": 2.97, "share_on_the_guest": 0.91}, "lowest_empty_level": {"over_the_film's_valence_edge_eV": 5.09, "share_on_the_guest": 0.36}, "film's_strain_energy_eV": 0.56, "atoms_within_3.6_Å_of_the_guest_xyz": "O 1.13 1.56 0.53; O -1.49 -1.37 -0.13; O 1.26 -1.24 -1.37; O 1.11 -1.56 1.24; O 0.02 1.64 -1.76; Si 1.40 -2.36 -0.15; Si 0.71 2.62 -0.67; Si -2.17 -1.43 1.39; Si -1.19 -2.72 -1.07; O -2.61 0.04 1.80; Si 0.41 -1.65 2.75; Si 2.17 1.63 1.81; Si 0.62 -1.54 -2.88; O -1.12 -2.08 2.43; O 0.16 -3.39 -0.41; O 2.86 0.20 2.05; O -0.80 -2.28 -2.57"}, "highest_top": {"distance_from_the_lowest_site_Å": 6.9, "film's_bonds_changed_since_then": "none", "neighbours_Å": "O 1.98, O 2.11, O 2.14, O 2.39", "guest's_Bader_charge_e": 0.81, "cell's_moment_μB": 2.0, "guest's_Hirshfeld_moment_μB": 1.88, "highest_filled_level": {"over_the_film's_valence_edge_eV": 2.52, "share_on_the_guest": 0.91}, "lowest_empty_level": {"over_the_film's_valence_edge_eV": 4.77, "share_on_the_guest": 0.62}, "film's_strain_energy_eV": 0.63, "atoms_within_3.6_Å_of_the_guest_xyz": "O 0.68 1.77 0.57; O -0.36 -1.96 -0.69; O 1.47 -0.39 -1.51; O -1.83 1.43 0.54; Si 1.29 -1.91 -0.88; Si -0.70 2.36 1.25; Si -1.75 -1.56 -1.54; O 2.00 -1.94 0.57; O -0.81 -0.48 2.76; O -2.77 -0.82 -0.54; O -1.35 -0.51 -2.71; Si -3.11 0.40 0.47; Si 2.15 2.47 0.25; Si 2.78 0.51 -1.93; O 2.67 1.92 -1.16; O -0.57 2.10 2.84"}, "hops": [{"top_eV": 0.34, "neighbours_at_the_top_Å": "O 2.01, O 2.09, O 2.21", "next_site_eV": 0.07, "neighbours_there_Å": "O 2.21, O 2.28, O 2.32, O 2.33, O 2.36", "guest_moves_Å": 2.8, "film's_largest_move_Å": 0.3, "lesser_sites_passed": 2}, {"top_eV": 0.4, "neighbours_at_the_top_Å": "O 1.91, O 1.95, O 2.52", "next_site_eV": 0.18, "neighbours_there_Å": "O 1.93, O 2.03, O 2.16", "guest_moves_Å": 2.2, "film's_largest_move_Å": 0.4}, {"top_eV": 0.43, "neighbours_at_the_top_Å": "O 2.13, O 2.23, O 2.40", "next_site_eV": 0.11, "neighbours_there_Å": "O 2.10, O 2.13, O 2.14", "guest_moves_Å": 2.9, "film's_largest_move_Å": 0.3, "lesser_sites_passed": 2}, {"top_eV": 0.67, "neighbours_at_the_top_Å": "O 1.98, O 2.11, O 2.14, O 2.39", "next_site_eV": 0.03, "neighbours_there_Å": "O 1.92, O 1.96, O 2.47", "guest_moves_Å": 4.3, "film's_largest_move_Å": 0.4, "lesser_sites_passed": 2}, {"top_eV": 0.2, "top_is": "the highest point of a pull or a band, as no saddle converged", "neighbours_at_the_top_Å": "O 1.97, O 2.04", "next_site_eV": 0.12, "neighbours_there_Å": "O 2.00, O 2.11, O 2.25", "guest_moves_Å": 1.0, "film's_largest_move_Å": 0.2}, {"top_eV": 0.55, "neighbours_at_the_top_Å": "O 2.04, O 2.08", "next_site_eV": 0.41, "neighbours_there_Å": "O 2.12, O 2.13, O 2.20, O 2.22", "guest_moves_Å": 3.0, "film's_largest_move_Å": 0.3, "lesser_sites_passed": 1}], "film's_bonds_changed_at_the_end": "none", "lasting_change_in_the_film_eV": 0.0}}, "cell 2": {"search": "375 pulls and 28 bands met 79 sites and 31 converged saddles, in 9,836 force calls, of which the last 3,770 gained little or nothing.", "barrier_eV": {"r²SCAN": 0.69, "r²SCAN+rVV10": 0.7, "PBEsol": 0.61, "HSE06": 0.67, "DD-PBE0": 0.66}, "r²SCAN": {"lowest_site": {"film's_bonds_changed": "none", "neighbours_Å": "O 2.07, O 2.08, O 2.17, O 2.47", "guest's_Bader_charge_e": 0.81, "cell's_moment_μB": 2.0, "guest's_Hirshfeld_moment_μB": 1.93, "highest_filled_level": {"over_the_film's_valence_edge_eV": 2.64, "share_on_the_guest": 0.94}, "film's_strain_energy_eV": 0.51, "atoms_within_3.6_Å_of_the_guest_xyz": "O 0.84 1.79 0.64; O -1.65 -0.81 -0.99; O 1.37 -1.47 -0.82; O -1.67 1.34 1.23; O 2.44 -0.47 1.38; Si -0.52 2.48 1.30; Si 2.77 -1.36 0.04; Si -2.70 -1.71 -0.07; Si -1.63 -0.85 -2.66; O -2.81 -1.00 1.34; O -0.18 -1.46 -2.99; Si 1.07 -2.21 -2.27; Si -2.64 0.36 2.15; Si 2.23 2.65 0.28"}, "highest_top": {"distance_from_the_lowest_site_Å": 7.3, "film's_bonds_changed_since_then": "none", "neighbours_Å": "O 2.09, O 2.10, O 2.11, O 2.44", "guest's_Bader_charge_e": 0.81, "cell's_moment_μB": 2.0, "guest's_Hirshfeld_moment_μB": 1.89, "highest_filled_level": {"over_the_film's_valence_edge_eV": 2.7, "share_on_the_guest": 0.94}, "film's_strain_energy_eV": 0.58, "atoms_within_3.6_Å_of_the_guest_xyz": "O 0.90 0.91 -1.65; O -0.72 0.94 1.73; O 2.09 -0.28 0.15; O -1.54 -1.44 1.24; Si -2.09 0.06 1.38; O -2.61 0.66 -0.02; Si 2.42 0.49 -1.27; O 0.70 -2.75 1.06; O -1.30 2.30 -1.50; Si -0.88 -2.83 0.72; Si -0.23 1.70 -2.53; O -1.12 -2.82 -0.89; Si -2.59 2.21 -0.54; Si 3.18 -0.62 1.35"}, "hops": [{"top_eV": 0.64, "neighbours_at_the_top_Å": "O 2.04, O 2.11, O 2.47", "next_site_eV": 0.22, "neighbours_there_Å": "O 2.12, O 2.25, O 2.29, O 2.38", "guest_moves_Å": 3.4, "film's_largest_move_Å": 0.2, "lesser_sites_passed": 5}, {"top_eV": 0.61, "neighbours_at_the_top_Å": "O 1.98, O 2.06", "next_site_eV": 0.39, "neighbours_there_Å": "O 1.99, O 2.05, O 2.22", "guest_moves_Å": 2.4, "film's_largest_move_Å": 0.7}, {"top_eV": 0.61, "neighbours_at_the_top_Å": "O 2.05, O 2.20, O 2.28", "next_site_eV": 0.41, "neighbours_there_Å": "O 2.01, O 2.06, O 2.32", "guest_moves_Å": 1.0, "film's_largest_move_Å": 0.7}, {"top_eV": 0.68, "neighbours_at_the_top_Å": "O 2.15, O 2.18, O 2.27", "next_site_eV": 0.46, "neighbours_there_Å": "O 1.89, O 1.96, O 2.21", "guest_moves_Å": 3.4, "film's_largest_move_Å": 1.3, "lesser_sites_passed": 3}, {"top_eV": 0.69, "neighbours_at_the_top_Å": "O 2.09, O 2.10, O 2.11, O 2.44", "next_site_eV": 0.18, "neighbours_there_Å": "O 2.15, O 2.22, O 2.28, O 2.35", "guest_moves_Å": 3.5, "film's_largest_move_Å": 0.8}, {"top_eV": 0.64, "neighbours_at_the_top_Å": "O 2.11, O 2.14, O 2.30, O 2.39", "next_site_eV": 0.42, "neighbours_there_Å": "O 2.04, O 2.11, O 2.13, O 2.29", "guest_moves_Å": 4.0, "film's_largest_move_Å": 0.5, "lesser_sites_passed": 2}], "film's_bonds_changed_at_the_end": "none", "lasting_change_in_the_film_eV": 0.0}}}, "run_times": ["further relaxations at one charge, in r²SCAN at the searches' cutoff, in our DFT code, 2 runs (109 atoms): 171 to 173 s each on one H100.", "a stretch of the search for hops, in r²SCAN at the searches' cutoff, in our DFT code, 3 runs (109 atoms): 307 to 4,285 s each on one H100.", "bands that could complete a lower chain, in r²SCAN at the searches' cutoff, in our DFT code (109 atoms): 80 s on one H100.", "single points in r²SCAN, with the search for lower states, in our DFT code, 6 runs (108 to 109 atoms): 128 to 1,132 s each on 8 vCPUs (AMD EPYC 9755).", "single points in r²SCAN, then r²SCAN+rVV10, then PBEsol, with the search for lower states, in our DFT code, 6 runs (109 atoms): 234 to 479 s each on 8 vCPUs (AMD EPYC 9755).", "single points in HSE06, then DD-PBE0, with the search for lower states, in our DFT code, 4 runs (109 atoms): 38 to 55 s each on one H100.", "single points in HSE06, then DD-PBE0, with the search for lower states, in our DFT code, 2 runs (109 atoms): 1,650 to 2,117 s each on 16 vCPUs (AMD EPYC 9755).", "relaxations of the film with the guest taken out, in r²SCAN at the searches' cutoff, in our DFT code, 2 runs (108 atoms): 92 to 150 s each on 4 vCPUs (AMD EPYC 9755)."]}